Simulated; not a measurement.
{"formula": "Tm2S2ICl", "space_group": "Pmm2", "property": "band gap", "method": {"name": "HSE06, without phonons or spin–orbit coupling, but for the values that name the coupling", "program": "our DFT code", "known_error": "In our tests on six semiconductors with 4f electrons in the core, HSE06's gap was narrower than the measured one, mostly an edge of absorption, by 0.35 eV on average and by up to 0.6."}, "notes": ["Real 4f levels can lie within the gap, and absorb light below it.", "The remaining notes are on the crystal's structure and ground state.", "Tm is calculated as trivalent, with its 4f electrons held in the core, so their moment and levels are left out. Its PAW file is pslibrary's, regenerated with an added f projector that was set by agreement with VASP.", "Tm's empty 4f level may really lie below the conduction band, and narrow the gap.", "The ground state's values with spin–orbit coupling are our DFT code's without it, plus the changes that VASP finds in r²SCAN, since our DFT code can't add it with our PAW files that hold 4f electrons in the core."], "caution": "The crystal's structure or ground state is in some doubt; see the notes after the results.", "structure": {"cell": {"a": 3.992, "b": 5.275, "c": 8.215}, "sites": [["Tm", "1a", 0, 0, 0], ["Tm", "1d", 0.5, 0.5, 0.2681], ["S", "1b", 0, 0.5, 0.0493], ["S", "1c", 0.5, 0, 0.2231], ["I", "1b", 0, 0.5, 0.5359], ["Cl", "1c", 0.5, 0, 0.7932]], "relaxed_in": "r²SCAN+rVV10", "starting_structure": "a calculated one from the Open Quantum Materials Database"}, "values": {"band_gap_eV": 3.49, "gap_type": "direct", "valence_top_at": "Γ", "conduction_bottom_at": "Γ", "least_direct_gap_eV": 3.49, "band_gap_with_spin_orbit_eV": 3.35, "least_direct_gap_with_spin_orbit_eV": 3.35}, "ground_state": {"method": "r²SCAN+rVV10", "program": "our DFT code", "energy_above_hull_meV_per_atom": 7, "band_gap_eV": 2.93, "band_gap_with_spin_orbit_eV": 2.79, "magnetic_order_without_4f_moments": "none"}, "notes_on_the_results": {"notes": ["The gap with spin–orbit coupling is HSE06's, less the 0.14 eV that the coupling takes from the gap in VASP's r²SCAN on this structure. That is only an estimate, and may be too wide, since VASP's band edges weren't searched for. The least direct gap with it is estimated in the same way. The coupling can't be added in our DFT code, since our PAW files with 4f electrons in the core are only scalar-relativistic.", "The remaining notes are on the crystal's structure and ground state.", "The ground state's band edges weren't searched for again with spin–orbit coupling, so its gap with that may be too wide."]}, "run_times": {"this_property": ["Our DFT code, HSE06 single point with band energies (6 atoms, 64 k-points, bands at 1 k-point): 32 s on 16 vCPUs (Intel Xeon)."]}}